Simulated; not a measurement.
{"material": "amorphous SiO₂/largely crystalline HfO₂ with an oxide layer of 75% Sm and 25% Zr", "family": "dipole layers between amorphous silica and largely crystalline hafnia", "design": {"dopant": "Zr", "codopant": "Sm", "share": 75}, "added_cations_1e14_per_cm2": {"Sm": 5.44, "Zr": 1.81}, "method": "Learned potentials made this structure. NEP89 quenched the two films, and PET-MAD relaxed them, and then, with every mass set to 25 u, melted the middle of the stack at 5000 K, held it at 3200 K for 4.5 ps, cooled it to 1400 K in 9 ps and then to 100 K, and relaxed it. r²SCAN in our DFT code at 500 eV (PAW, Γ point, dipole correction) then relaxed it for up to 12 steps, towards 0.12 eV/Å. Atoms tagged 0 stayed where the potentials put them, and those tagged 2 moved as one body. The undoped stacks' and crystalline oxides' values were calculated beforehand in our DFT code, with the same PAW files. A threshold shift is the vacuum step of a blank, which is the same stack with a layer of HfO₂, less this stack's. The learned potential is poor for open 4f shells, so it melted Y in place of Sm, and only the DFT relaxation tells the two apart. There Sm is trivalent, with its 4f electrons held in the core, so their levels are left out of the gap.", "check_against_measurements": "This method missed its check: for six elements, differences between mean shifts were 0.32 V off, where 0.25 was allowed and predicting no change gives 0.44. That supports a large change's direction, and not its size. The other quantities are unchecked. No measured shift was compared for Sm. No measured shift was compared for Zr.", "limits": "There is no silicon channel, gate metal or fixed charge, and the layer was put at the interface by hand. The potentials have no explicit long-range electrostatics. PET-MAD's energies favour large dipoles more than r²SCAN's do, so it probably exaggerates differences between layers. The slab's free faces can set its gap. The melt's height is fixed by an assumed volume for each oxide, which the added thickness mostly repeats.", "note": "This is one small glass. Its step scatters from glass to glass by 0.6 to 1.2 V, depending on the layer, so only the mean of many is a prediction. A state's shares are as our DFT code divides it among the atoms, and another division would give other shares.", "caution": "Some of these results are doubtful; see the notes after them.", "zero_of_the_shifts": "The blank only adds HfO₂ to HfO₂, which should shift nothing, yet its vacuum step lies 0.26 ± 0.05 V from that of the stack with no layer, for an unknown cause. So the zero of these shifts is unsure by about that much, and those from the blank were mostly more negative than the measured ones.", "threshold_shift_of_all_cells_V": {"mean": -0.406, "standard_error": 0.067, "cells": 128, "mean_from_the_stack_with_no_layer": -0.142}, "r2SCAN": {"vacuum_step_hafnia_less_silica_eV": -0.667, "slab_gap_eV": 4.226, "highest_filled_state_shares": {"Si": 0.0, "O": 0.94, "Hf": 0.04, "Sm": 0.02, "Zr": 0.0}, "lowest_empty_state_shares": {"Si": 0.06, "O": 0.47, "Hf": 0.06, "Sm": 0.15, "Zr": 0.26}, "threshold_shift_V": -1.117, "largest_force_left_eV_per_angstrom": 0.076, "dopants": {"Sm": {"effective_coordination_number": 5.24, "oxygen_bond_angstrom": 2.311, "share_of_its_oxygens_on_Si": 0.71, "share_of_its_oxygens_on_Hf": 0.29}, "Zr": {"effective_coordination_number": 5.03, "oxygen_bond_angstrom": 2.071, "share_of_its_oxygens_on_Si": 0.5, "share_of_its_oxygens_on_Hf": 0.4}}, "Si_O_Si_bridges": 40, "oxygens_on_one_Si": 16, "O_O_bonds": 0}, "structure_from_the_learned_potentials": {"cell_angstrom": [10.5, 10.5, 29.0], "elements": "Si Si Si O O Si O Si O O O O O Si O Si O Si O O O Si O O Si O O O O O Si Si Si O Si Si O Si O O O O Si O Si O O O O O Si Si O O O Si Si O O O Si O O Si O O O O O O O O O O Hf O Hf Hf Hf O O Hf O O O O O O Hf Hf O Hf Hf O O Hf Hf O O Hf Hf Hf O O O Hf O Hf O Hf Hf O O O O O Hf O O Hf O O O O O O O O O O Hf O O O O O Hf O O Hf O O O Hf O O O O O Sm O O O Zr Sm O O O Sm O O Sm Sm Zr Sm", "tags": "011111111000010101011101111100100011001111100111110000000001000010010111211122221121122112212122121221212111221211121122111121211211222121222221111111111111111111111", "positions_angstrom": [[6.223, 4.49, 6.478], [6.404, 3.905, 9.622], [10.269, 2.406, 11.069], [5.019, 3.302, 14.903], [0.689, 6.248, 12.474], [6.116, 3.165, 13.743], [0.999, 4.942, 9.239], [1.442, 4.998, 15.245], [0.972, 4.248, 16.592], [4.187, 0.811, 5.828], [7.568, 8.087, 5.929], [6.368, 3.982, 8.006], [7.666, 4.291, 5.73], [9.962, 6.32, 13.455], [9.73, 7.758, 7.41], [5.362, 2.276, 10.977], [4.166, 2.169, 8.022], [8.733, 1.616, 13.735], [9.373, 4.705, 7.665], [2.52, 3.968, 14.592], [6.224, 4.7, 13.084], [1.889, 10.154, 12.942], [4.89, 8.663, 6.283], [6.197, 0.638, 18.277], [6.025, 8.579, 11.977], [7.185, 5.018, 10.52], [9.608, 7.721, 14.22], [6.807, 9.392, 10.673], [3.679, 10.112, 8.121], [10.27, 10.38, 7.138], [6.914, 9.424, 8.961], [9.988, 9.17, 8.152], [6.169, 7.696, 6.738], [6.127, 0.39, 8.303], [3.213, 7.737, 12.037], [7.214, 5.595, 12.042], [9.416, 6.224, 5.381], [9.2, 7.764, 5.876], [1.117, 3.104, 11.567], [2.272, 7.567, 10.697], [9.659, 8.681, 18.181], [8.634, 5.631, 12.771], [1.22, 8.822, 10.384], [8.571, 9.499, 8.829], [10.389, 3.931, 8.677], [3.576, 6.228, 12.491], [10.281, 0.91, 10.498], [9.536, 3.32, 9.916], [10.268, 8.443, 10.93], [6.148, 9.124, 13.48], [9.216, 4.729, 6.034], [3.746, 9.859, 6.501], [6.428, 7.874, 8.362], [5.076, 3.48, 5.873], [2.205, 9.547, 5.961], [0.645, 10.102, 5.805], [0.906, 2.618, 6.135], [0.977, 9.071, 8.772], [0.717, 1.18, 5.333], [6.806, 2.396, 10.188], [3.995, 2.358, 6.402], [5.842, 6.102, 6.44], [2.51, 2.918, 6.01], [4.596, 0.791, 8.784], [4.514, 1.03, 10.386], [0.59, 2.769, 7.755], [10.373, 3.712, 5.459], [4.883, 3.759, 10.393], [10.183, 8.895, 5.11], [4.503, 8.544, 11.489], [9.198, 2.304, 12.359], [6.633, 7.081, 11.957], [9.686, 4.578, 22.068], [6.031, 5.915, 18.305], [7.791, 4.686, 18.488], [9.673, 0.674, 18.177], [0.937, 0.443, 22.361], [6.186, 8.351, 23.458], [2.682, 3.105, 23.46], [6.186, 9.825, 22.069], [4.402, 5.96, 20.259], [9.659, 2.021, 19.716], [6.185, 1.853, 21.875], [1.047, 3.171, 19.78], [4.434, 8.477, 19.85], [4.434, 1.808, 23.833], [0.936, 1.813, 23.833], [4.384, 0.656, 20.127], [6.224, 2.042, 19.768], [9.685, 3.107, 23.46], [2.687, 9.828, 22.075], [9.638, 7.358, 19.752], [6.182, 3.103, 23.46], [3.266, 3.089, 17.776], [0.936, 7.061, 23.834], [9.689, 8.356, 23.462], [4.459, 9.936, 18.413], [2.686, 1.855, 21.875], [9.673, 5.922, 18.355], [4.435, 0.441, 22.36], [4.433, 5.69, 22.354], [7.947, 9.894, 18.368], [6.189, 7.101, 21.871], [2.734, 8.552, 17.949], [7.931, 1.808, 23.832], [0.869, 9.863, 18.395], [6.117, 3.413, 18.283], [2.737, 1.978, 19.637], [7.936, 7.058, 23.827], [0.935, 5.694, 22.358], [6.142, 7.315, 19.718], [0.932, 4.255, 23.887], [9.589, 3.401, 18.154], [7.942, 3.181, 20.0], [4.376, 3.199, 20.146], [4.434, 4.249, 23.881], [0.811, 4.741, 18.579], [0.929, 5.982, 20.244], [9.692, 1.857, 21.877], [2.686, 8.354, 23.46], [4.45, 10.128, 16.144], [4.839, 7.413, 15.363], [2.269, 6.377, 15.337], [7.981, 0.66, 20.157], [7.934, 4.251, 23.883], [7.883, 6.002, 20.203], [9.688, 9.828, 22.074], [7.817, 8.498, 19.843], [7.946, 9.627, 16.135], [6.185, 4.575, 22.068], [2.691, 7.272, 19.713], [0.826, 9.592, 16.181], [4.437, 7.056, 23.827], [2.684, 7.105, 21.873], [9.696, 7.107, 21.874], [0.959, 0.663, 20.123], [7.934, 5.69, 22.356], [0.99, 8.455, 19.869], [2.682, 4.577, 22.072], [7.935, 0.44, 22.36], [4.438, 9.498, 23.885], [7.934, 9.5, 23.886], [0.938, 9.503, 23.89], [4.455, 4.552, 18.686], [5.543, 2.178, 12.574], [0.297, 10.075, 13.252], [7.81, 4.694, 16.521], [6.111, 8.66, 17.808], [2.656, 0.605, 18.072], [9.086, 10.05, 11.466], [10.414, 5.167, 14.612], [2.667, 5.719, 18.352], [2.631, 0.662, 13.962], [6.018, 9.004, 15.588], [3.264, 2.046, 15.682], [1.988, 10.013, 11.29], [9.724, 1.522, 15.008], [8.289, 0.096, 13.484], [2.741, 8.5, 15.736], [2.588, 8.616, 13.31], [7.548, 2.643, 14.284], [9.37, 3.537, 15.973], [1.833, 5.07, 11.136], [9.704, 9.623, 14.992], [4.248, 5.521, 14.43]]}, "structure_after_r2SCAN": {"cell_angstrom": [10.5, 10.5, 29.0], "elements": "Si Si Si O O Si O Si O O O O O Si O Si O Si O O O Si O O Si O O O O O Si Si Si O Si Si O Si O O O O Si O Si O O O O O Si Si O O O Si Si O O O Si O O Si O O O O O O O O O O Hf O Hf Hf Hf O O Hf O O O O O O Hf Hf O Hf Hf O O Hf Hf O O Hf Hf Hf O O O Hf O Hf O Hf Hf O O O O O Hf O O Hf O O O O O O O O O O Hf O O O O O Hf O O Hf O O O Hf O O O O O Sm O O O Zr Sm O O O Sm O O Sm Sm Zr Sm", "tags": "011111111000010101011101111100100011001111100111110000000001000010010111211122221121122112212122121221212111221211121122111121211211222121222221111111111111111111111", "positions_angstrom": [[6.223, 4.49, 6.478], [6.327, 3.94, 9.608], [10.24, 2.255, 10.923], [5.039, 3.278, 14.854], [0.819, 6.134, 12.347], [6.104, 3.145, 13.677], [1.031, 4.895, 9.231], [1.435, 4.954, 15.005], [0.972, 4.168, 16.343], [4.187, 0.811, 5.828], [7.568, 8.087, 5.929], [6.368, 3.982, 8.006], [7.666, 4.291, 5.73], [10.018, 6.28, 13.229], [9.73, 7.758, 7.41], [5.298, 2.286, 10.956], [4.166, 2.169, 8.022], [8.674, 1.463, 13.584], [9.373, 4.705, 7.665], [2.49, 3.956, 14.282], [6.297, 4.659, 12.996], [1.844, 10.016, 12.774], [4.89, 8.663, 6.283], [6.071, 0.706, 18.006], [5.965, 8.59, 11.884], [7.061, 5.12, 10.427], [9.605, 7.66, 13.995], [6.762, 9.388, 10.605], [3.679, 10.112, 8.121], [10.27, 10.38, 7.138], [6.905, 9.426, 8.927], [9.988, 9.17, 8.152], [6.169, 7.696, 6.738], [6.127, 0.39, 8.303], [3.247, 7.609, 11.853], [7.216, 5.624, 11.967], [9.416, 6.224, 5.381], [9.2, 7.764, 5.876], [1.109, 2.839, 11.488], [2.316, 7.437, 10.523], [9.531, 8.746, 17.931], [8.71, 5.587, 12.514], [1.23, 8.658, 10.312], [8.571, 9.499, 8.829], [10.389, 3.931, 8.677], [3.711, 6.156, 12.358], [10.241, 0.816, 10.233], [9.519, 3.302, 9.889], [10.291, 8.233, 10.854], [5.95, 9.253, 13.333], [9.216, 4.729, 6.034], [3.746, 9.859, 6.501], [6.428, 7.874, 8.362], [5.076, 3.48, 5.873], [2.205, 9.547, 5.961], [0.645, 10.102, 5.805], [0.906, 2.618, 6.135], [0.977, 9.071, 8.772], [0.717, 1.18, 5.333], [6.75, 2.452, 10.198], [3.995, 2.358, 6.402], [5.842, 6.102, 6.44], [2.51, 2.918, 6.01], [4.596, 0.791, 8.784], [4.483, 1.021, 10.378], [0.59, 2.769, 7.755], [10.373, 3.712, 5.459], [4.786, 3.759, 10.36], [10.183, 8.895, 5.11], [4.501, 8.444, 11.271], [9.146, 2.062, 12.177], [6.683, 7.138, 12.036], [9.54, 4.618, 21.772], [5.888, 5.983, 17.997], [7.643, 4.739, 18.171], [9.539, 0.75, 17.913], [0.791, 0.483, 22.065], [6.04, 8.392, 23.162], [2.536, 3.145, 23.164], [6.04, 9.865, 21.773], [4.276, 6.022, 19.974], [9.526, 2.089, 19.446], [6.039, 1.893, 21.58], [0.91, 3.229, 19.51], [4.312, 8.53, 19.628], [4.288, 1.848, 23.537], [0.789, 1.853, 23.538], [4.237, 0.718, 19.846], [6.087, 2.111, 19.484], [9.539, 3.147, 23.165], [2.541, 9.868, 21.779], [9.511, 7.384, 19.457], [6.036, 3.144, 23.164], [3.137, 3.164, 17.592], [0.789, 7.101, 23.538], [9.542, 8.396, 23.166], [4.332, 9.983, 18.199], [2.54, 1.896, 21.579], [9.573, 5.995, 18.004], [4.289, 0.481, 22.064], [4.287, 5.73, 22.058], [7.826, 9.952, 18.158], [6.042, 7.142, 21.575], [2.623, 8.642, 17.76], [7.785, 1.849, 23.536], [0.739, 9.922, 18.164], [5.965, 3.475, 17.997], [2.604, 2.055, 19.378], [7.79, 7.098, 23.531], [0.788, 5.735, 22.062], [6.018, 7.374, 19.433], [0.785, 4.295, 23.591], [9.463, 3.487, 17.91], [7.795, 3.238, 19.697], [4.254, 3.264, 19.907], [4.288, 4.29, 23.586], [0.689, 4.795, 18.296], [0.776, 6.025, 19.949], [9.545, 1.898, 21.581], [2.54, 8.394, 23.164], [4.369, 10.232, 15.964], [4.812, 7.509, 15.252], [2.245, 6.334, 15.188], [7.844, 0.723, 19.885], [7.788, 4.291, 23.587], [7.755, 6.041, 19.88], [9.542, 9.868, 21.778], [7.702, 8.542, 19.606], [7.86, 9.635, 15.963], [6.038, 4.615, 21.772], [2.56, 7.332, 19.45], [0.711, 9.634, 16.012], [4.291, 7.096, 23.531], [2.538, 7.145, 21.578], [9.55, 7.147, 21.578], [0.832, 0.721, 19.843], [7.788, 5.73, 22.06], [0.849, 8.498, 19.612], [2.536, 4.618, 21.776], [7.789, 0.48, 22.065], [4.291, 9.538, 23.589], [7.788, 9.54, 23.59], [0.792, 9.544, 23.594], [4.325, 4.62, 18.447], [5.435, 2.18, 12.542], [0.264, 9.968, 13.114], [7.658, 4.72, 16.197], [5.991, 8.726, 17.623], [2.523, 0.696, 17.767], [9.077, 9.927, 11.343], [10.394, 5.154, 14.42], [2.54, 5.788, 18.085], [2.597, 0.443, 13.842], [5.939, 9.11, 15.418], [3.169, 1.956, 15.58], [1.94, 9.92, 11.142], [9.7, 1.385, 14.817], [8.197, -0.049, 13.389], [2.654, 8.569, 15.484], [2.548, 8.473, 13.077], [7.525, 2.525, 14.123], [9.297, 3.504, 15.699], [2.04, 4.786, 11.112], [9.614, 9.534, 14.85], [4.324, 5.52, 14.409]]}, "notes_on_the_results": {"known_limit": "Where our DFT code holds a lanthanide's 4f shell in the core, it uses pslibrary's PAW files with an added f projector. That projector was set by agreement with VASP, so a repeat in VASP isn't wholly independent. "}, "run_times": ["melt and quench of 2 cells with the learned potential PET-MAD, 64 runs (165 atoms): 2,221 to 6,675 s each on 4 vCPUs (AMD EPYC, Intel Xeon).", "r²SCAN relaxation in our DFT code, 128 runs (165 atoms): 161 to 1,222 s each on 16 vCPUs (AMD EPYC, Intel Xeon).", "HSE06 single point in our DFT code, 4 runs (165 atoms): 526 to 1,057 s each on 16 vCPUs (AMD EPYC, Intel Xeon)."]}